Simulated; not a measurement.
{"material": "amorphous SiO₂/largely crystalline HfO₂ with an oxide layer of 75% Po and 25% Ra", "family": "dipole layers between amorphous silica and largely crystalline hafnia", "design": {"dopant": "Ra", "codopant": "Po", "share": 75}, "added_cations_1e14_per_cm2": {"Po": 5.44, "Ra": 1.81}, "method": "Learned potentials made this structure. NEP89 quenched the two films, and PET-MAD relaxed them, and then, with every mass set to 25 u, melted the middle of the stack at 5000 K, held it at 3200 K for 4.5 ps, cooled it to 1400 K in 9 ps and then to 100 K, and relaxed it. r²SCAN at 500 eV (PAW, Γ point, dipole correction) then relaxed it for up to 12 steps, towards 0.12 eV/Å. Atoms tagged 0 stayed where the potentials put them, and those tagged 2 moved as one body. The undoped stacks' and crystalline oxides' values were calculated beforehand in the DFT code, with the same PAW files. A threshold shift is the vacuum step of a blank, which is the same stack with a layer of HfO₂, less this stack's.", "check_against_measurements": "This method missed its check: for six elements, differences between mean shifts were 0.32 V off, where 0.25 was allowed and predicting no change gives 0.44. That supports a large change's direction, and not its size. The other quantities are unchecked. No measured shift was compared for Po. No measured shift was compared for Ra.", "limits": "There is no silicon channel, gate metal or fixed charge, and the layer was put at the interface by hand. The potentials have no explicit long-range electrostatics. PET-MAD's energies favour large dipoles more than r²SCAN's do, so it probably exaggerates differences between layers. The slab's free faces can set its gap. The melt's height is fixed by an assumed volume for each oxide, which the added thickness mostly repeats.", "note": "This is one small glass. Its step scatters from glass to glass by 0.6 to 1.2 V, depending on the layer, so only the mean of many is a prediction. A state's shares are as the DFT code divides it among the atoms, and another division would give other shares.", "zero_of_the_shifts": "The blank only adds HfO₂ to HfO₂, which should shift nothing, yet its vacuum step lies 0.26 ± 0.05 V from that of the stack with no layer, for an unknown cause. So the zero of these shifts is unsure by about that much, and those from the blank were mostly more negative than the measured ones.", "threshold_shift_of_all_cells_V": {"mean": -1.266, "standard_error": 0.074, "cells": 126, "mean_from_the_stack_with_no_layer": -0.997}, "r2SCAN": {"vacuum_step_hafnia_less_silica_eV": 0.123, "slab_gap_eV": 2.003, "highest_filled_state_shares": {"O": 0.95, "Si": 0.0, "Hf": 0.05, "Po": 0.0, "Ra": 0.0}, "lowest_empty_state_shares": {"O": 0.51, "Si": 0.04, "Hf": 0.0, "Po": 0.45, "Ra": 0.0}, "threshold_shift_V": -1.668, "largest_force_left_eV_per_angstrom": 0.598, "dopants": {"Po": {"effective_coordination_number": 3.6, "oxygen_bond_angstrom": 2.067, "share_of_its_oxygens_on_Si": 0.76, "share_of_its_oxygens_on_Hf": 0.14}, "Ra": {"effective_coordination_number": 5.02, "oxygen_bond_angstrom": 2.744, "share_of_its_oxygens_on_Si": 0.17, "share_of_its_oxygens_on_Hf": 0.83}}, "Si_O_Si_bridges": 38, "oxygens_on_one_Si": 21, "O_O_bonds": 0}, "structure_from_the_learned_potentials": {"cell_angstrom": [10.5, 10.5, 30.0], "elements": "O Si Si Si O O O Si O O O O O O O Si O O Si Si O O Si O O Si O O Si O Si O Si O Si O O O Si O O O O O Si Si O O O Si O O O O Si O O Si O O O O O Si O Si O Si Si Si O O O O O Hf O Hf O O Hf Hf Hf Hf Hf O O O Hf O O O O Hf O Hf O O O O O O O O O O O O O Hf O Hf Hf O Hf Hf O O O O Hf Hf O O O Hf O O Hf O Hf Hf Hf O O O Hf O O O O Hf O O O Po O O O O O Po O O O O Po O Ra Po Po Ra O O Po O", "tags": "1110101001101010110001001000111010000111111011110110101010000101001110101111211111112121212222212212122212221221222111112111222111222211221221211111111111111111111111", "positions_angstrom": [[6.549, 9.314, 16.068], [7.522, 9.901, 10.07], [2.686, 7.378, 11.194], [6.634, 8.382, 7.486], [7.887, 2.908, 14.349], [3.826, 2.789, 8.801], [7.343, 9.133, 11.469], [9.465, 2.589, 8.254], [0.504, 2.255, 7.79], [2.233, 9.35, 16.336], [0.304, 5.37, 10.309], [0.215, 10.23, 7.747], [6.955, 0.942, 10.142], [9.564, 5.928, 6.066], [9.117, 10.093, 9.808], [0.152, 10.073, 6.112], [8.458, 1.536, 12.179], [7.126, 3.456, 11.037], [8.408, 1.641, 5.817], [4.251, 2.934, 7.261], [5.741, 6.997, 7.488], [6.934, 4.553, 16.169], [5.97, 5.375, 7.409], [7.142, 5.053, 6.345], [6.826, 6.03, 11.183], [5.689, 0.572, 6.079], [8.088, 7.968, 6.943], [10.138, 7.206, 8.377], [7.927, 2.096, 10.733], [2.265, 5.986, 11.916], [6.286, 4.728, 10.442], [8.391, 1.663, 7.452], [3.757, 3.126, 10.379], [6.766, 9.087, 8.928], [2.854, 0.858, 6.125], [1.548, 0.157, 5.452], [4.211, 0.313, 5.409], [1.265, 0.656, 9.969], [0.419, 6.89, 9.726], [7.408, 7.064, 17.143], [4.732, 4.374, 10.776], [7.399, 9.576, 18.508], [2.251, 3.581, 10.76], [4.683, 4.481, 6.962], [9.468, 10.066, 14.548], [4.902, 8.386, 12.715], [4.272, 7.547, 11.454], [9.232, 2.414, 9.841], [3.076, 2.492, 6.2], [7.549, 1.536, 13.535], [10.201, 7.858, 10.851], [6.43, 4.784, 8.844], [2.017, 7.295, 9.692], [9.149, 4.119, 7.857], [6.586, 5.617, 17.353], [2.651, 0.53, 7.735], [6.245, 7.657, 13.302], [9.586, 7.378, 6.843], [9.504, 0.503, 5.418], [8.792, 3.213, 5.418], [6.974, 1.133, 5.228], [4.168, 1.839, 11.284], [6.045, 9.573, 6.573], [4.577, 0.951, 12.58], [5.433, 1.809, 7.116], [8.686, 4.574, 6.363], [9.599, 9.004, 13.322], [6.658, 8.519, 17.536], [1.321, 4.739, 11.452], [1.196, 0.878, 8.369], [9.715, 9.332, 15.969], [10.424, 8.464, 5.946], [8.336, 0.021, 20.683], [8.25, 5.298, 20.978], [1.327, 2.731, 21.14], [8.399, 6.634, 19.549], [10.048, 1.376, 22.957], [3.064, 4.187, 20.644], [2.796, 8.09, 19.18], [8.323, 2.813, 21.116], [4.642, 1.587, 19.313], [1.184, 6.678, 19.545], [10.032, 9.498, 20.66], [6.741, 9.327, 20.577], [6.548, 5.155, 24.345], [4.917, 5.241, 20.502], [4.799, 9.107, 24.71], [0.155, 10.48, 18.662], [4.799, 7.739, 23.239], [10.031, 5.479, 19.153], [3.043, 3.904, 22.759], [6.547, 6.623, 22.951], [10.051, 3.904, 22.762], [10.047, 5.153, 24.348], [3.045, 1.375, 22.954], [10.019, 4.0, 20.622], [4.794, 3.858, 24.71], [1.3, 9.104, 24.711], [0.107, 0.727, 14.414], [10.046, 6.623, 22.955], [8.279, 5.761, 13.893], [1.299, 3.857, 24.722], [1.296, 1.046, 24.772], [8.297, 1.05, 24.771], [1.263, 0.087, 20.983], [8.294, 6.302, 24.769], [6.554, 3.902, 22.762], [4.798, 1.048, 24.764], [4.733, 2.751, 21.112], [4.798, 2.489, 23.238], [6.555, 9.152, 22.756], [1.349, 1.508, 19.504], [1.297, 7.738, 23.236], [1.296, 6.3, 24.769], [8.298, 7.74, 23.237], [0.54, 8.913, 17.393], [2.987, 2.844, 19.095], [2.856, 5.566, 19.07], [1.277, 5.206, 20.976], [3.957, 8.318, 14.071], [10.047, 10.4, 24.342], [3.041, 9.433, 20.641], [1.237, 8.028, 21.13], [2.978, 0.304, 19.085], [3.049, 6.624, 22.955], [6.55, 10.404, 24.341], [10.05, 9.153, 22.755], [5.019, 5.876, 17.484], [6.639, 3.947, 20.599], [8.372, 7.989, 21.124], [1.297, 2.491, 23.246], [8.299, 2.493, 23.244], [3.046, 10.4, 24.341], [8.302, 3.858, 24.72], [3.385, 0.977, 13.675], [6.483, 7.537, 19.394], [3.046, 5.152, 24.346], [6.551, 1.374, 22.951], [5.141, 1.064, 17.357], [4.799, 6.3, 24.772], [8.301, 9.107, 24.712], [4.477, 6.879, 19.314], [3.047, 9.152, 22.754], [4.626, 8.017, 21.082], [4.967, 8.556, 17.736], [1.427, 2.136, 13.488], [9.971, 8.08, 19.144], [7.249, 5.025, 18.7], [1.803, 2.918, 15.187], [1.514, 6.888, 14.584], [4.944, 9.928, 12.219], [6.757, 4.593, 14.146], [5.058, 10.482, 20.481], [5.96, 1.581, 13.239], [8.03, 0.344, 14.494], [0.62, 4.056, 12.722], [1.888, 8.731, 14.226], [1.018, 7.013, 17.48], [2.431, 5.206, 16.322], [8.051, 7.365, 12.313], [4.575, 10.0, 16.238], [8.293, 1.524, 17.79], [6.367, 2.596, 19.123], [2.019, 8.725, 11.858], [0.112, 9.89, 11.212], [10.317, 2.743, 19.024]]}, "structure_after_r2SCAN": {"cell_angstrom": [10.5, 10.5, 30.0], "elements": "O Si Si Si O O O Si O O O O O O O Si O O Si Si O O Si O O Si O O Si O Si O Si O Si O O O Si O O O O O Si Si O O O Si O O O O Si O O Si O O O O O Si O Si O Si Si Si O O O O O Hf O Hf O O Hf Hf Hf Hf Hf O O O Hf O O O O Hf O Hf O O O O O O O O O O O O O Hf O Hf Hf O Hf Hf O O O O Hf Hf O O O Hf O O Hf O Hf Hf Hf O O O Hf O O O O Hf O O O Po O O O O O Po O O O O Po O Ra Po Po Ra O O Po O", "tags": "1110101001101010110001001000111010000111111011110110101010000101001110101111211111112121212222212212122212221221222111112111222111222211221221211111111111111111111111", "positions_angstrom": [[6.088, 9.755, 16.297], [7.428, 10.017, 10.059], [2.534, 7.615, 11.303], [6.634, 8.382, 7.486], [7.79, 3.316, 14.379], [3.826, 2.789, 8.801], [7.109, 9.343, 11.478], [9.465, 2.589, 8.254], [0.504, 2.255, 7.79], [1.958, 9.385, 16.331], [0.29, 5.483, 10.323], [0.215, 10.23, 7.747], [6.901, 1.078, 10.107], [9.564, 5.928, 6.066], [9.021, 10.172, 9.844], [0.152, 10.073, 6.112], [8.391, 1.732, 12.229], [7.093, 3.576, 11.032], [8.408, 1.641, 5.817], [4.251, 2.934, 7.261], [5.741, 6.997, 7.488], [6.394, 4.929, 16.269], [5.97, 5.375, 7.409], [7.142, 5.053, 6.345], [6.67, 6.133, 11.23], [5.689, 0.572, 6.079], [8.088, 7.968, 6.943], [10.138, 7.206, 8.377], [7.878, 2.21, 10.743], [2.22, 6.146, 11.932], [6.237, 4.829, 10.447], [8.391, 1.663, 7.452], [3.721, 3.236, 10.353], [6.766, 9.087, 8.928], [2.854, 0.858, 6.125], [1.548, 0.157, 5.452], [4.211, 0.313, 5.409], [1.204, 0.638, 9.983], [0.329, 7.019, 9.791], [6.798, 7.435, 17.265], [4.672, 4.493, 10.72], [6.828, 9.989, 18.71], [2.223, 3.728, 10.698], [4.683, 4.481, 6.962], [9.348, 10.199, 14.567], [4.661, 8.677, 12.904], [4.095, 7.918, 11.564], [9.204, 2.456, 9.844], [3.076, 2.492, 6.2], [7.536, 1.887, 13.623], [10.018, 7.937, 10.879], [6.43, 4.784, 8.844], [1.892, 7.553, 9.794], [9.149, 4.119, 7.857], [5.999, 5.979, 17.489], [2.651, 0.53, 7.735], [6.007, 7.899, 13.407], [9.586, 7.378, 6.843], [9.504, 0.503, 5.418], [8.792, 3.213, 5.418], [6.974, 1.133, 5.228], [4.135, 1.996, 11.314], [6.045, 9.573, 6.573], [4.528, 1.318, 12.727], [5.433, 1.809, 7.116], [8.686, 4.574, 6.363], [9.146, 9.019, 13.465], [6.09, 8.883, 17.776], [1.318, 4.866, 11.45], [1.196, 0.878, 8.369], [9.681, 9.656, 16.041], [10.424, 8.464, 5.946], [7.778, 0.432, 20.881], [7.635, 5.704, 21.137], [0.728, 3.121, 21.321], [7.806, 7.01, 19.704], [9.443, 1.766, 23.135], [2.492, 4.59, 20.856], [2.077, 8.575, 19.232], [7.74, 3.213, 21.27], [4.063, 1.983, 19.5], [0.56, 7.044, 19.76], [9.45, 9.869, 20.84], [6.195, 9.761, 20.76], [5.943, 5.546, 24.524], [4.348, 5.643, 20.62], [4.194, 9.498, 24.888], [-0.382, 10.857, 18.815], [4.195, 8.13, 23.418], [9.435, 5.85, 19.342], [2.439, 4.295, 22.938], [5.943, 7.013, 23.129], [9.446, 4.295, 22.941], [9.443, 5.544, 24.526], [2.441, 1.766, 23.132], [9.422, 4.367, 20.807], [4.19, 4.248, 24.888], [0.696, 9.494, 24.89], [0.148, 0.451, 13.877], [9.442, 7.014, 23.133], [8.029, 6.13, 14.095], [0.695, 4.247, 24.9], [0.692, 1.437, 24.95], [7.693, 1.44, 24.949], [0.662, 0.472, 21.182], [7.689, 6.692, 24.947], [5.95, 4.293, 22.94], [4.194, 1.438, 24.942], [4.118, 3.15, 21.279], [4.194, 2.879, 23.417], [5.95, 9.542, 22.935], [0.757, 1.886, 19.706], [0.692, 8.129, 23.415], [0.692, 6.691, 24.948], [7.694, 8.131, 23.416], [0.315, 9.238, 17.668], [2.393, 3.264, 19.258], [2.26, 5.999, 19.321], [0.672, 5.593, 21.176], [3.672, 8.595, 14.206], [9.443, 10.791, 24.521], [2.434, 9.82, 20.819], [0.661, 8.412, 21.308], [2.386, 0.706, 19.262], [2.445, 7.015, 23.133], [5.945, 10.794, 24.52], [9.445, 9.543, 22.934], [4.429, 6.197, 17.654], [6.043, 4.333, 20.764], [7.77, 8.385, 21.268], [0.692, 2.882, 23.424], [7.695, 2.883, 23.422], [2.442, 10.79, 24.52], [7.698, 4.249, 24.899], [3.386, 1.67, 13.822], [5.883, 7.968, 19.476], [2.442, 5.543, 24.524], [5.947, 1.765, 23.13], [4.5, 1.47, 17.517], [4.195, 6.691, 24.95], [7.696, 9.497, 24.891], [3.848, 7.29, 19.412], [2.442, 9.542, 22.933], [3.943, 8.367, 21.184], [4.386, 8.961, 17.854], [1.287, 2.252, 13.508], [9.434, 8.456, 19.302], [6.677, 5.403, 18.838], [1.139, 2.807, 15.294], [1.983, 6.418, 14.945], [4.763, 10.244, 12.548], [6.533, 4.93, 14.266], [4.472, 10.861, 20.645], [5.947, 1.898, 13.306], [8.078, 0.747, 14.627], [0.618, 4.159, 12.702], [1.642, 8.259, 14.597], [0.454, 7.306, 17.597], [1.599, 4.868, 16.998], [7.777, 7.594, 12.407], [4.121, 10.393, 16.35], [7.757, 1.854, 17.96], [5.786, 2.964, 19.308], [1.755, 8.838, 12.07], [0.003, 9.966, 11.278], [9.794, 3.164, 19.158]]}, "run_times": ["melt and quench of 2 cells with the learned potential PET-MAD, 64 runs (166 atoms): 2,063 to 6,003 s each on 4 vCPUs (AMD EPYC, Intel Xeon).", "r²SCAN relaxation, 128 runs (166 atoms): 557 to 3,109 s each on 16 vCPUs (AMD EPYC, Intel Xeon).", "HSE06 single point, 4 runs (166 atoms): 847 to 1,569 s each on 16 vCPUs (AMD EPYC, Intel Xeon)."]}